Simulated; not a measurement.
{"formula": "Ag4CdSi2S7", "space_group": "Cc", "property": "dielectric response", "method": {"name": "r²SCAN perturbation theory, at 0 K", "program": "dft", "known_error": "In our tests against measurements, in r²SCAN, electronic permittivities over 5, in transition metals' compounds, were typically 16% too high (12 crystals), and static ones under 20 in those compounds were 13% off (10, mostly measured at room temperature)."}, "notes": ["The indices and the reflectance, at normal incidence, hold well below the gap and above the vibrations, and the polarisability is by Clausius and Mossotti's relation. A single permittivity is a mean over directions, and the single index and the reflectance follow from the mean electronic permittivity. The principal indices are listed lowest first, and the birefringence is their spread.", "Tensors have x along a and y in the plane of a and b, and a Born tensor is that of the atom at its site's listed position, with a row for each direction of the field. An element's sites are numbered in the structure's order.", "The listed frequencies are harmonic, at Γ and transverse, with each degenerate set given once. Stability away from Γ wasn't calculated.", "The static permittivity is for a cell that keeps its shape, so it leaves out any part from a piezoelectric strain.", "The remaining notes are on the crystal's structure and ground state.", "r²SCAN puts Cu's and Ag's filled d levels too high, so such a compound's gap is typically 0.6 to 1.1 eV too narrow, and can close."], "caution": "Some of these results are doubtful; see the notes after them.", "structure": {"cell": {"a": 17.219, "b": 6.712, "c": 10.566, "beta": 93.35}, "sites": [["Ag", "4a", 0, 0.1034, 0], ["Ag", "4a", 0.0675, 0.2875, 0.3618], ["Ag", "4a", 0.219, 0.3033, 0.077], ["Ag", "4a", 0.2705, 0.1688, 0.46], ["Cd", "4a", 0.426, 0.1659, 0.1719], ["Si", "4a", 0.1362, 0.1856, 0.7157], ["Si", "4a", 0.3457, 0.3276, 0.7883], ["S", "4a", 0.0475, 0.3237, 0.8185], ["S", "4a", 0.1088, 0.1121, 0.1717], ["S", "4a", 0.1591, 0.3472, 0.5535], ["S", "4a", 0.2416, 0.1769, 0.8528], ["S", "4a", 0.3173, 0.3661, 0.2633], ["S", "4a", 0.3861, 0.1952, 0.6218], ["S", "4a", 0.4312, 0.2795, 0.9381]], "relaxed_in": "r²SCAN", "starting_structure": "a guess, made by putting other elements into another crystal's structure, and relaxing or resizing it with learned potentials"}, "values": {"static_permittivity": 9.48, "electronic_permittivity": 5.95, "ionic_permittivity": 3.52, "refractive_index": 2.44, "principal_refractive_indices": [2.405, 2.424, 2.491], "birefringence": 0.086, "reflectance_below_the_gap": 0.175, "electronic_polarisability_Å3_per_formula_unit": 45.3, "static_permittivity_tensor": [[9.45, 0, -0.02], [0, 9.5, 0], [-0.02, 0, 9.47]], "electronic_permittivity_tensor": [[5.97, 0, 0.15], [0, 5.78, 0], [0.15, 0, 6.11]], "born_charges_e": [{"site": "Ag1", "mean": 1.09, "tensor": [[1.17, 0, -0.04], [0, 0.9, 0.07], [-0.06, 0.01, 1.19]]}, {"site": "Ag2", "mean": 1.06, "tensor": [[1.05, -0.01, 0.12], [0.01, 1.09, 0.01], [0.03, -0.06, 1.05]]}, {"site": "Ag3", "mean": 1.05, "tensor": [[0.97, 0.13, 0], [0.1, 1.14, 0.05], [-0.01, 0.03, 1.05]]}, {"site": "Ag4", "mean": 1.06, "tensor": [[1.0, 0.07, -0.03], [0.08, 1.0, 0.05], [-0.02, 0, 1.17]]}, {"site": "Cd", "mean": 2.34, "tensor": [[2.33, 0.05, 0.31], [-0.07, 2.39, 0.1], [0.06, -0.15, 2.29]]}, {"site": "Si1", "mean": 2.93, "tensor": [[3.12, -0.09, -0.13], [0.16, 2.75, 0.24], [-0.02, -0.09, 2.94]]}, {"site": "Si2", "mean": 3.01, "tensor": [[3.07, -0.05, 0.14], [-0.2, 3.0, 0.29], [0.33, -0.17, 2.96]]}, {"site": "S1", "mean": -1.86, "tensor": [[-2.5, 0.54, 0.28], [0.42, -1.51, -0.2], [0.32, -0.29, -1.57]]}, {"site": "S2", "mean": -1.66, "tensor": [[-1.36, 0.28, -0.11], [0.23, -2.33, 0.35], [-0.11, 0.27, -1.28]]}, {"site": "S3", "mean": -1.64, "tensor": [[-1.33, -0.22, 0.27], [-0.22, -1.44, 0.55], [0.29, 0.61, -2.16]]}, {"site": "S4", "mean": -1.81, "tensor": [[-2.76, -0.49, -0.34], [-0.59, -1.13, 0.18], [-0.42, 0.2, -1.54]]}, {"site": "S5", "mean": -1.81, "tensor": [[-1.4, -0.02, 0.03], [-0.08, -2.75, -0.23], [0.14, -0.42, -1.29]]}, {"site": "S6", "mean": -1.86, "tensor": [[-1.46, 0.38, 0.37], [0.34, -1.92, -0.42], [0.4, -0.59, -2.2]]}, {"site": "S7", "mean": -1.9, "tensor": [[-1.89, 0.12, -0.87], [0.06, -1.19, 0.22], [-0.94, 0.4, -2.63]]}], "infrared_active_frequencies_cm-1": [27, 29, 29, 31, 33, 33, 37, 38, 40, 43, 46, 48, 49, 49, 49, 54, 58, 64, 66, 68, 69, 73, 75, 78, 81, 83, 93, 124, 127, 144, 145, 153, 159, 163, 165, 167, 171, 178, 182, 194, 201, 206, 208, 212, 213, 226, 227, 233, 237, 240, 246, 249, 255, 257, 260, 262, 265, 269, 272, 280, 284, 285, 291, 296, 296, 357, 359, 390, 390, 422, 429, 468, 469, 503, 511, 514, 524, 524, 539, 558, 567], "permittivity_that_each_adds": [0.0, 0.02, 0.1, 0.0, 0.02, 0.02, 0.01, 0.15, 0.0, 0.03, 0.01, 0.01, 0.0, 0.0, 0.11, 0.08, 0.07, 0.01, 0.04, 0.0, 0.01, 0.01, 0.0, 0.0, 0.03, 0.01, 0.0, 0.39, 0.59, 0.02, 0.3, 0.12, 0.01, 0.02, 0.0, 0.0, 0.01, 0.02, 0.0, 0.02, 0.01, 0.01, 0.0, 0.0, 0.01, 0.0, 0.0, 0.01, 0.01, 0.01, 0.01, 0.01, 0.01, 0.03, 0.03, 0.02, 0.06, 0.11, 0.0, 0.01, 0.02, 0.03, 0.01, 0.03, 0.0, 0.0, 0.05, 0.01, 0.0, 0.01, 0.22, 0.01, 0.03, 0.13, 0.05, 0.06, 0.07, 0.04, 0.05, 0.05, 0.04], "other_optical_frequencies_cm-1": [], "highest_polar_longitudinal_frequency_cm-1": 577}, "ground_state": {"method": "r²SCAN", "program": "dft", "energy_above_hull_meV_per_atom": 5, "magnetic_order": "none"}, "notes_on_the_results": {"notes": ["The k-mesh may be coarse for the vibrations. It wasn't refined further, since a small error in their forces would change the static permittivity by under 4%.", "Of the 3.52 that the ions add to the mean permittivity, 0.59 comes from the vibration at 127 cm⁻¹ (kinetic energy 50% S, 23% Ag, 13% Cd and 13% Si), 0.39 from that at 124 cm⁻¹ (51% S, 20% Ag, 18% Si and 10% Cd) and 0.30 from that at 145 cm⁻¹ (48% S, 24% Ag and 19% Si). The lowest vibration that adds 0.1 or more is at 29 cm⁻¹ (85% Ag and 10% S), and adds 0.10. The polar vibrations' mean frequency, weighted by what each adds and taken over inverse squares, is 82 cm⁻¹. That leaves out those under 29 cm⁻¹, which together add only 0.02.", "The lowest optical vibration's kinetic energy is 82% Ag, and the highest one's 63% Si and 36% S."]}, "run_times": {"this_property": ["r²SCAN DFPT Γ-point phonons, permittivity and Born charges with their ground state (28 atoms, 24 k-points, further k-points of its own for the field's response): 5.5 min on 16 vCPUs (AMD EPYC)."]}}